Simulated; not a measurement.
{"formula": "LiNO3", "space_group": "R-3c", "property": "relaxed structure and ground state", "method": {"name": "vdW-DF3-opt2", "program": "VASP 6.6.1", "in_general": "The crystal is relaxed with density functional theory in VASP, a plane-wave PAW code, using vdW-DF3-opt2, a nonlocal van der Waals functional, with spin. DFT starts from a learned potential's guess (PET-MAD or PET-OMat) where that lies near the starting structure, and from the starting structure too where the guess goes far. A few collinear magnetic orders are tried wherever a moment survives, and the relaxation keeps the starting symmetry unless such an order lowers it. All this is at 0 K, for perfectly ordered crystals, without zero-point energy, spin–orbit coupling or a Hubbard U. VASP gives the energies, forces and stresses, and our own optimiser moves the atoms and the cell, with the stress corrected for the finite cutoff."}, "structure": {"cell": {"a": 4.686, "c": 14.887}, "sites": [["Li", "6b", 0, 0, 0], ["N", "6a", 0, 0, 0.25], ["O", "18e", 0.269, 0, 0.25]], "relaxed_in": "vdW-DF3-opt2", "starting_structure": "a calculated one from the Materials Project", "before_relaxation": {"space_group": "R-3c", "cell": {"a": 4.655, "c": 14.836}, "sites": [["Li", "6b", 0, 0, 0], ["N", "6a", 0, 0, 0.25], ["O", "18e", 0.2702, 0, 0.25]]}}, "values": {"volume_Å3_per_atom": 9.44, "density_g_per_cm3": 2.43, "formation_energy_eV_per_atom": -1.124, "band_gap_eV": 3.06, "least_direct_gap_eV": 3.41, "magnetic_order": "none"}, "notes_on_the_results": {"notes": ["Relaxed LiNO₃: space group R-3c, 10 atoms in the primitive cell, 9.44 Å³ per atom, 2.43 g/cm³", "Neighbours: Li has 6 O at 2.13 Å [LiO₆ octahedron]. N has 3 O at 1.26 Å. O has 1 N at 1.26 Å and 2 Li at 2.13 Å. The shortest Li–Li distance is 3.67 Å.", "Formation energy: −1.124 eV per atom, from bcc Li (space group Im-3m), N₂ molecules and O₂ molecules.", "Magnetism: no moments survive from a start with parallel spins.", "Band gap (vdW-DF3-opt2): 3.06 eV, indirect, from a point near k = (0.24, 0.38, 1) to a point near k = (0, 0, 0.71). The least direct gap is 3.41 eV, at the zone-boundary point k = (0, 0.5, 1). Here k is in the reciprocal axes of the conventional cell."]}, "run_times": {"this_calculation": ["VASP, vdW-DF3-opt2 single point, 2 runs (10 atoms): 26 s (4×4×4 k-mesh, spin-polarised, light settings) and 44 s (200 k-points) on 16 vCPUs (AMD EPYC).", "The learned potential PET-OMat, finite-difference Hessian to precondition DFT's relaxation (10 atoms): 13 s on 4 vCPUs (AMD EPYC).", "VASP, vdW-DF3-opt2 relaxation (10 atoms, 4×4×4 k-mesh, 4 steps): 76 s on 16 vCPUs (Intel Xeon).", "VASP, vdW-DF3-opt2 single point with band energies (10 atoms, 108 k-points, bands at 172 k-points): 58 s on 16 vCPUs (AMD EPYC).", "Together these used 55 vCPU-minutes."]}}